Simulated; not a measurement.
{"formula": "BaTb2S4", "space_group": "Pnma", "property": "point defect", "of": {"defect": "La on Ba's site"}, "method": {"name": "HSE06 supercell at one k-point, with the atoms held where r²SCAN+rVV10 left them after a search in PBEsol, and corrected for its size", "program": "VASP 6.6.1, with our DFT code for the band gap and the permittivities, and pydefect 0.10.1 for the correction"}, "notes": ["Charges from +1 to −1 were calculated, in a supercell of 84 atoms whose images lie 12.1 Å apart. There, at one mean-value k-point, away from Γ, VASP relaxed ten defect structures with PBEsol, and then, with r²SCAN+rVV10, the best at each charge that the defect held. A relaxation stops, often at its first step in the second functional, once it is predicted to gain under 4 meV more in the first or 8 meV in the second, and that gain is counted. One that runs out of steps may have up to 50 meV left. The size correction (after Kumagai and Oba) uses a static permittivity of 13.7 to 15.5 by axis.", "Only the nearest neighbours are listed, so longer bonds may be left out.", "The remaining notes are on the crystal's structure and ground state.", "Tb is calculated as trivalent, with its 4f electrons held in the core, so their moment and levels are left out. Its PAW file is pslibrary's, regenerated with an added f projector that was set by agreement with VASP.", "The gap in r²SCAN+rVV10 is usually too narrow, but the 4f levels that are left out, above all Pr's and Tb's, can really lie inside a wide gap, and make the real one narrower still."], "caution": "Some of these results are doubtful; see the notes after them.", "structure": {"cell": {"a": 12.22, "b": 4.044, "c": 14.525}, "sites": [["Ba", "4c", 0.2432, 0.25, 0.1614], ["Tb", "4c", 0.0697, 0.25, 0.392], ["Tb", "4c", 0.0781, 0.25, 0.8979], ["S", "4c", 0.0808, 0.25, 0.5781], ["S", "4c", 0.2916, 0.25, 0.8345], ["S", "4c", 0.3737, 0.25, 0.5229], ["S", "4c", 0.4791, 0.25, 0.2827]], "relaxed_in": "r²SCAN+rVV10", "starting_structure": "a calculated one from the Materials Project"}, "values": {"host_band_gap_eV": 2.58, "stable_charges": [1, 0], "transition_levels": [{"charges": "+1/0", "above_valence_band_eV": 2.55, "below_conduction_band_eV": 0.03, "kind": "shallow donor"}]}, "ground_state": {"method": "r²SCAN+rVV10", "program": "our DFT code", "energy_above_hull_meV_per_atom": 0, "magnetic_order_without_4f_moments": "none"}, "notes_on_the_results": {"notes": ["VASP then ran HSE06 on two of the defect's structures and on the perfect cell, with the atoms held. Those are the states that were stable in r²SCAN or might become so, with any other spin that lay lowest in PBEsol but that neither of the two could hold, and the hybrid hasn't tested any other charge. The valence-band top is the perfect cell's highest level, moved by r²SCAN's step from its k-point to the true top, and the gap of 2.6 eV is HSE06's by our DFT code. The 4f electrons of Tb are held in the core, so any band edge, level or trapping that they would bring is left out.", "As the Fermi level rises through the gap, the defect's charge goes from +1 to 0. (+1/0) is shallow: no deeper state of its electron was found, and a hydrogen-like model with a calculated band mass of 0.49 free-electron masses binds it by roughly 0.032 eV. No negative state was found to be stable in the gap.", "Counting from the valence-band top, the study from r²SCAN+rVV10's energies, in the same gap, has (+1/0) shallow, about 0.032 eV from the conduction-band bottom by a hydrogen-like model.", "At a charge of +1, it has 8 S at 3.06 to 3.22 Å, where Ba had 8 S at 3.19 to 3.38 Å.", "Where La has a partly filled d or f shell, its levels are less sure, since its structures and spins come from semilocal functionals, and a hybrid too can misplace such a shell. At a charge of −1 the extra electrons spread widely from each of the search's usual starting structures that settled in PBEsol, whose conduction band lies too low. So four distorted starting structures were relaxed again at a k-point where that band lies 0.69 eV higher. None gave a settled structure with those electrons localised in the gap. A DX centre isn't ruled out.", "A shallow level's depth isn't the hybrid's own, since the model takes its mass and permittivity from the study in r²SCAN. HSE06 often makes so wide a gap too narrow, by a few tenths of an eV or, in the widest, by over 2 eV, so levels may lie further from one edge or both than is given, and one just inside the true gap may be missed."], "on_the_method": {"known_error": "Twenty donors' levels were 0.13 eV from measured ones on average, but the eight deeper than 0.1 eV were 0.3 off and the worst 1.2."}}, "run_times": {"this_property": ["Our DFT code, r²SCAN single point (28 atoms, 12 k-points): 29 s on 4 vCPUs (Intel Xeon).", "Our DFT code, r²SCAN single point (28 atoms, 81 k-points): 12 s on 16 vCPUs (Intel Xeon).", "Our DFT code, r²SCAN single point with band energies (28 atoms, 12 k-points, bands at 45 k-points): 22 s on 16 vCPUs (Intel Xeon).", "Our DFT code, r²SCAN single point with band energies, 2 runs (28 atoms, bands at 4 k-points): 35 s (24 k-points) and 40 s (12 k-points) on 4 vCPUs (Intel Xeon).", "Our DFT code, HSE06 single point (28 atoms, 12 k-points): 2.6 min on 32 vCPUs (Intel Xeon).", "Our DFT code, r²SCAN DFPT Γ-point phonons, permittivity and Born charges with their ground state (28 atoms, 24 k-points, 160-point k-mesh for the field's response in a reduced basis): 34 min on 16 vCPUs (Intel Xeon).", "pydefect, finite-size charge corrections, 11 runs: 2 to 3 s each on 4 vCPUs (AMD EPYC), summing to 27 s.", "Its runs, timed or not, include those on the perfect crystal, and the semilocal search for the defect's structures."]}}